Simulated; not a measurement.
{"formula": "CaTiTaIr2", "space_group": "I-4m2", "property": "Bader charges", "method": {"name": "r²SCAN, with Bader's analysis of the density", "program": "our DFT code", "known_error": "In our tests on over 100 crystals, our DFT code's and VASP's mean charges of an element differed by 0.01 e in the median, and by about 0.3 e at most, in perchlorates, where our DFT code's match a calculation with all the electrons."}, "notes": ["A Bader charge is not an oxidation state: in a salt it's usually smaller, and in an alloy it also counts how the atoms share the space.", "Our own script averages the atoms' charges, and gives any maximum of the density on a bond between two like atoms of a non-metal or metalloid to those atoms.", "Electrons between the atoms, as in an electride, count as an atom's unless the density has a maximum there.", "The values leave out spin–orbit coupling."], "structure": {"cell": {"a": 4.343, "c": 10.599}, "sites": [["Ca", "2a", 0, 0, 0], ["Ti", "2c", 0, 0.5, 0.25], ["Ta", "2d", 0, 0.5, 0.75], ["Ir", "4e", 0, 0, 0.3782]], "relaxed_in": "r²SCAN", "starting_structure": "a calculated one from the Open Quantum Materials Database"}, "values": {"mean_charges_e": {"Ca": 1.42, "Ti": 1.42, "Ta": 1.2, "Ir": -2.02}, "mean_basin_volumes_Å3": {"Ca": 13.7, "Ti": 10.8, "Ta": 16.4, "Ir": 29.5}}, "ground_state": {"method": "r²SCAN", "program": "our DFT code", "energy_above_hull_meV_per_atom": 0, "magnetic_order": "none"}, "run_times": {"this_property": ["Our DFT code, r²SCAN single point with Bader charges (5 atoms, 864 k-points): 21 s on 4 vCPUs (AMD EPYC)."]}}